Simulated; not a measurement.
{"formula": "NbCr3Ga2C2", "space_group": "P3m1", "property": "plasma frequency and Fermi velocity", "method": {"name": "r²SCAN", "program": "The DFT code and BoltzTraP2 26.3.1", "known_error": "In our tests on 28 metals, its plasma frequencies missed the measured ones by 13% in the median and were mostly too high, most of all in the magnets Fe and FeSn, at 1.7 and 2.6 times the measured."}, "notes": ["BoltzTraP2 interpolated the bands from 680 irreducible k-points. The sums over the Fermi surface are at 300 K, without spin–orbit coupling. The plasma frequency is Drude's, unscreened. All electrons are taken to have one mean free path λ, which isn't calculated. Correlations that make electrons heavier are left out.", "These are the figures of the magnetic order that is given, and can change much with that order.", "The remaining notes are on the crystal's structure and ground state.", "r²SCAN puts the magnetic metals Cr, Fe and Co too low in energy beside many of their compounds, so one that has been made can seem unstable, most of all where that element is among its competing phases.", "r²SCAN can give a metal moments that are too large, or that the real one lacks, and can choose the wrong order."], "caution": "The crystal's structure or ground state is in some doubt; see the notes after the results.", "structure": {"cell": {"a": 3.011, "c": 12.846}, "sites": [["Nb", "1a", 0, 0, 0], ["Cr", "1a", 0, 0, 0.3383], ["Cr", "1b", "1/3", "2/3", 0.4969], ["Cr", "1b", "1/3", "2/3", 0.8203], ["Ga", "1a", 0, 0, 0.6589], ["Ga", "1b", "1/3", "2/3", 0.174], ["C", "1c", "2/3", "1/3", 0.4175], ["C", "1c", "2/3", "1/3", 0.8942]], "relaxed_in": "r²SCAN", "starting_structure": "a calculated one from the Open Quantum Materials Database"}, "values": {"plasma_frequency_eV": 2.56, "rms_fermi_velocity_1e5_m_per_s": 3.52, "resistivity_times_mean_free_path_1e-16_ohm_m2": 28.8, "lowest_plasma_frequency_eV": 0.94, "highest_plasma_frequency_eV": 3.06, "resistivity_times_mean_free_path_along_best_axis_1e-16_ohm_m2": 20.0, "resistivity_times_mean_free_path_along_worst_axis_1e-16_ohm_m2": 227, "spin_polarisation_of_current_percent": -8}, "ground_state": {"method": "r²SCAN", "program": "dft", "energy_above_hull_meV_per_atom": 37, "magnetic_order": "ferrimagnetic", "kind_of_order_is_decided_in_this_method": false}, "notes_on_the_results": {"notes": ["The plasma frequency is 3.06 eV in the ab plane and 0.94 along c, with a root mean square of 2.56.", "The resistivity times λ is 20.0 × 10⁻¹⁶ Ω m² in the ab plane and 227 along c, with a harmonic mean of 28.8.", "The mean plasma frequency is 1.74 eV for the majority spin and 1.88 eV for the minority spin, which add in squares. In these sums the two spins have 0.11 and 0.14 states per eV and atom, with root-mean-square velocities of 3.62 and 3.43 × 10⁵ m/s. With one relaxation time, the current's spin polarisation is 8%, in favour of the minority spin.", "The remaining notes are on the crystal's structure and ground state.", "The magnetic order is undecided, since the lowest states are too close to rank with confidence."]}, "run_times": {"this_property": ["r²SCAN single point with band energies, 5 runs (8 atoms, 972 k-points, spin-polarised): from 9 s (bands at 100 k-points) to 27 s (bands at 320 k-points) on 16 vCPUs (AMD EPYC), summing to 1.8 min.", "BoltzTraP2, band interpolation and Boltzmann transport, 3 runs (8 atoms, 10 bands): from 4 s (236 irreducible k-points) to 8 s (680 irreducible k-points) on 4 vCPUs (AMD EPYC), summing to 17 s.", "Together these used 30 vCPU-minutes."]}}